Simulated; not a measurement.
{"formula": "CsLiOsH6", "space_group": "Cm", "property": "effective masses", "method": {"name": "r²SCAN without spin–orbit coupling or phonons, as the bare bands' conductivity masses, averaged over each edge's carriers at 300 K", "program": "The DFT code and BoltzTraP2 26.3.1"}, "notes": ["A carrier's mass is the harmonic mean over directions.", "The distance to the next band is the least at one k-point, among the states within 0.1 eV of the edge.", "Spin–orbit coupling on its heavy atoms can change the masses markedly.", "Values are capped at 50 mₑ. A heavier mass is only rough, and the interpolation's noise can make it far too light.", "Coordinates of k are in the reciprocal axes of the conventional cell.", "The remaining notes are on the crystal's structure and ground state.", "The gap in r²SCAN is typically 20 to 30% too narrow, by our tests."], "caution": "Some of these results are doubtful; see the notes after them.", "structure": {"cell": {"a": 9.789, "b": 3.571, "c": 6.609, "beta": 99.97}, "sites": [["Cs", "2a", 0, 0, 0], ["Li", "2a", 0.3293, 0, 0.4765], ["Os", "2a", 0.6358, 0, 0.5364], ["H", "2a", 0.1327, 0, 0.5718], ["H", "2a", 0.495, 0, 0.3489], ["H", "2a", 0.5007, 0, 0.6567], ["H", "2a", 0.6883, 0, 0.7882], ["H", "2a", 0.7009, 0, 0.3145], ["H", "2a", 0.8072, 0, 0.5957]], "relaxed_in": "r²SCAN", "starting_structure": "a calculated one from the Alexandria database"}, "values": {"electron_mass_mₑ": 0.4, "electron_masses_by_direction_mₑ": {"along b": 0.13, "at 3° from c": 33, "at 3° from the normal to the bc plane": "over 50"}, "electron_density_of_states_mass_mₑ": 5.1, "effective_density_of_conduction_states_at_300_K_per_cm3": 2.9e+20, "conduction_bottom_at": "near k = (0.14, 0.51, −0.5)", "distance_to_the_next_conduction_band_eV": 1.53, "hole_mass_mₑ": 3.1, "hole_masses_by_direction_mₑ": {"along b": 1.0, "at 4° from the normal to the ab plane": "over 50", "at 4° from a": "over 50"}, "hole_density_of_states_mass_mₑ": 11, "effective_density_of_valence_states_at_300_K_per_cm3": 8.8e+20, "valence_top_at": "zone-boundary point k = (1, 0, −0.5)", "distance_to_the_next_valence_band_eV": 0.17}, "ground_state": {"method": "r²SCAN", "program": "dft", "energy_above_hull_meV_per_atom": 43, "magnetic_order": "none"}, "notes_on_the_results": {"notes": ["Electrons, whose edge lies at a point near k = (0.14, 0.51, −0.5): 0.13 mₑ along b, 32.8 at 3° from c and 150 at 3° from the normal to the bc plane, with a harmonic mean of 0.40. Their density-of-states mass, with all bands and valleys, is 5.13 mₑ. At the edge's own wavevector, the next band lies 1.71 eV higher. Among the states within 0.1 eV of the edge, that vertical distance falls to about 1.53 eV.", "Holes, whose edge lies at the zone-boundary point k = (1, 0, −0.5): 1.04 mₑ along b, 120 at 4° from the normal to the ab plane and 770 at 4° from a, with a harmonic mean of 3.09. Their density-of-states mass, with all bands and valleys, is 10.7 mₑ. At the edge's own wavevector, the next band lies 0.19 eV lower. Among the states within 0.1 eV of the edge, that vertical distance falls to about 0.17 eV.", "The gap of these bands, 1.12 eV, is well under HSE06's with spin–orbit coupling, 2.16, but HSE06 can overstate the gaps of such compounds, so either may be the nearer."], "on_the_method": {"known_error": "We have no test on bands as narrow as its holes', whose masses depend strongly on the functional, and whose real carriers often hop as small polarons."}}, "run_times": {"this_property": ["r²SCAN single point with band energies, 2 runs (9 atoms, 108 k-points): 13 s (bands at 1 k-point) and 16 s (bands at 148 k-points) on 4 vCPUs (Intel Xeon).", "r²SCAN single point with band energies, 4 runs (9 atoms, 108 k-points): from 6 s (bands at 320 k-points) to 12 s (bands at 297 k-points) on 16 vCPUs, summing to 35 s.", "BoltzTraP2, band interpolation and Boltzmann transport (9 atoms, 3 bands, 669 irreducible k-points): 12 s on 4 vCPUs (AMD EPYC).", "Together these used 12 vCPU-minutes."]}}